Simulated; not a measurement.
{"material": "amorphous Si₅₉Al₄₁ oxynitride with 22% N", "family": "silicate glasses and oxynitrides", "design": {"base": "Si", "second": "Al", "second_percent": 41, "third": null, "third_percent": 0, "fourth": null, "fourth_percent": 0, "nitrogen": 22}, "nominal_atomic_percent": {"Al": 15.67, "N": 13.59, "O": 48.2, "Si": 22.54}, "method": "One cell of this glass, which learned potentials quenched from the melt and DFT then relaxed. One cell's values scatter about the glass's. Springs kept the hot anions from pairing. So fast a quench leaves more disorder than a real glass has, and the composition may really crystallise or unmix. VASP then calculated the cells in r²SCAN+rVV10 at one k-point, without spin. A cell counts as relaxed if no force is over 0.15 eV/Å. A learned potential proposes how the ions follow a strain or a field, and directions in which it slides are pinned. That can leave one cell's modulus a fifth too high. The moduli are Voigt's averages, an upper bound. Neighbours are counted within 1.32 times the cation's usual distance to its three nearest anions, and their means are over the cations. The mean bond length averages each kind of bond's median. The formation energy is from the elements' crystals and molecules, whose runs had their own cutoff and k-meshes, with no correction. The electrons' responses are plain r²SCAN's. The spectrum is of independent electrons on a finer mesh, with the empty bands raised by HSE06's shift. Tauc's line is fitted where α is 30,000 to 200,000 per cm, and no gap is given where it ends well below the cells' lowest transitions. The index is at 633 nm, from ε∞ in a finite field, with that spectrum's dispersion.", "check_against_measurements": {"summary": "Against measurements on dense films and bulk glasses of oxides and oxynitrides, this method's mean error, and its root-mean-square error in a change, were: density 1% low and 5% (45 cases); Young's modulus 18% low and 21% (29 cases); index 1% high and 3% (34 cases); dielectric constant κ 3% low and 37% (76 cases); Tauc gap 13% low and 23% (31 cases, and 1 with no value). Over amorphous materials of all sorts, they were 1% high and 2% for 50 bond lengths, and 1% high and 13% for 53 coordination numbers. No formation energy or thermal conductivity was compared.", "properties": {"density": {"bar": "met", "least_change_taken_as_resolved": "12%"}, "Young's modulus": {"bar": "missed, with an error in a change of 21% (23% among films), against a bar of 11% and 64% for predicting no change", "least_change_taken_as_resolved": "26%"}, "refractive index": {"bar": "missed, with an error in a change of 4.1% among films, against a bar of 3.5% and 19% for predicting no change", "least_change_taken_as_resolved": "7%"}, "dielectric constant κ": {"bar": "missed, with an error in a change of 37% (45% among films), against a bar of 15% and 90% for predicting no change", "least_change_taken_as_resolved": "57%"}, "Tauc gap": {"bar": "missed, with an error in a change of 23%, against a bar of 9% and 39% for predicting no change", "least_change_taken_as_resolved": "26%"}, "mean bond length": {"bar": "missed, with an error in a change of 2.7% among films, against a bar of 2% and 22% for predicting no change", "least_change_taken_as_resolved": "4%"}, "mean coordination number": {"bar": "missed, with an error in a change of 13% (15% among films), against a bar of 10% and 69% for predicting no change", "least_change_taken_as_resolved": "17%"}}}, "atoms_in_the_cell": {"Al": 15, "N": 13, "O": 47, "Si": 22}, "density_g_per_cm3": 2.743, "youngs_modulus_gpa": 109.559, "mean_coordination": 4.081, "mean_bond_length_angstrom": 1.726, "formation_energy_ev_per_atom": -2.548, "bulk_modulus_gpa": 72.053, "shear_modulus_gpa": 43.944, "failures": [], "structure_from_the_learned_potential": {"cubic_cell_side_angstrom": 10.607, "positions_angstrom": {"Al": [[3.994, 10.493, 0.297], [1.662, 1.069, 10.099], [5.614, 10.36, 2.861], [8.496, 8.485, 8.417], [2.228, 10.448, 4.913], [9.236, 5.846, 3.316], [3.809, 1.837, 7.995], [10.189, 10.053, 6.201], [5.385, 7.037, 7.999], [9.182, 0.93, 8.871], [5.212, 2.593, 1.8], [9.797, 9.982, 0.512], [3.161, 9.548, 8.19], [5.08, 8.08, 0.7], [1.405, 2.218, 5.806]], "N": [[2.081, 0.776, 1.415], [3.591, 3.046, 2.54], [8.396, 7.295, 2.385], [4.984, 4.135, 0.733], [7.127, 4.26, 9.307], [8.574, 4.279, 4.066], [5.145, 0.985, 6.849], [5.519, 6.278, 6.374], [3.379, 8.663, 0.52], [8.449, 8.86, 10.52], [3.293, 0.519, 9.28], [7.416, 9.984, 3.109], [10.071, 10.5, 2.272]], "O": [[9.498, 2.75, 8.75], [2.655, 2.464, 6.899], [7.204, 7.072, 8.43], [6.953, 7.468, 4.441], [2.114, 1.517, 4.2], [7.008, 2.214, 5.055], [1.805, 9.538, 3.494], [5.934, 4.527, 4.245], [3.57, 5.014, 5.097], [0.096, 3.344, 5.688], [4.313, 8.29, 8.364], [3.595, 5.864, 2.565], [4.974, 0.798, 1.582], [9.211, 0.191, 4.959], [6.773, 2.662, 2.56], [7.933, 0.743, 10.129], [7.073, 9.56, 8.396], [4.234, 7.535, 4.412], [1.649, 9.108, 8.946], [10.541, 0.521, 9.995], [5.707, 9.67, 0.013], [0.014, 5.562, 2.351], [0.886, 3.034, 2.54], [0.215, 4.939, 8.614], [8.62, 6.109, 10.423], [3.249, 9.845, 6.308], [5.668, 8.512, 2.357], [5.754, 8.99, 6.033], [5.483, 3.605, 6.613], [1.383, 6.839, 9.888], [2.109, 4.662, 0.901], [10.274, 3.868, 0.379], [5.252, 5.768, 9.264], [0.982, 0.461, 6.077], [10.02, 5.968, 5.14], [1.449, 2.665, 9.472], [0.793, 9.001, 0.861], [1.752, 6.773, 4.434], [1.315, 6.619, 7.054], [4.607, 10.572, 4.278], [9.851, 7.438, 8.301], [4.666, 2.969, 8.965], [8.58, 4.417, 6.873], [6.519, 7.002, 0.363], [0.049, 8.478, 5.624], [9.405, 10.137, 7.763], [7.461, 2.126, 7.623]], "Si": [[3.56, 4.496, 1.637], [4.812, 10.294, 5.881], [0.656, 4.334, 1.578], [2.225, 2.102, 2.642], [0.536, 6.532, 8.506], [6.253, 2.165, 6.489], [7.11, 3.429, 3.93], [7.142, 5.953, 9.629], [8.185, 7.363, 0.725], [7.184, 8.278, 3.074], [1.167, 10.094, 2.144], [8.104, 3.531, 8.146], [8.935, 10.528, 3.454], [5.109, 4.821, 5.625], [1.924, 8.314, 10.34], [0.184, 3.609, 9.49], [7.132, 9.959, 9.928], [5.377, 4.146, 9.7], [5.584, 7.548, 5.31], [9.492, 4.359, 5.5], [0.675, 7.008, 5.616], [3.251, 6.271, 4.102]]}}, "structure_relaxed_by_dft": {"cubic_cell_side_angstrom": 10.58, "positions_angstrom": {"Al": [[3.955, 10.455, 0.298], [1.652, 1.091, 10.059], [5.575, 10.319, 2.863], [8.462, 8.482, 8.37], [2.248, 10.42, 4.878], [9.223, 5.843, 3.306], [3.805, 1.821, 7.984], [10.183, 10.023, 6.177], [5.356, 7.001, 7.985], [9.117, 0.955, 8.792], [5.207, 2.567, 1.815], [9.68, 10.081, 0.474], [3.128, 9.507, 8.169], [5.044, 8.037, 0.717], [1.417, 2.208, 5.786]], "N": [[2.064, 0.795, 1.4], [3.591, 3.035, 2.545], [8.391, 7.292, 2.388], [5.012, 4.119, 0.755], [7.118, 4.254, 9.285], [8.57, 4.259, 4.036], [5.151, 0.966, 6.85], [5.51, 6.237, 6.366], [3.344, 8.63, 0.522], [8.42, 8.83, 10.489], [3.268, 0.501, 9.249], [7.377, 9.959, 3.122], [10.007, 10.545, 2.241]], "O": [[9.495, 2.76, 8.72], [2.679, 2.452, 6.867], [7.167, 7.076, 8.412], [6.945, 7.423, 4.435], [2.099, 1.518, 4.181], [7.055, 2.196, 5.079], [1.753, 9.522, 3.47], [5.922, 4.471, 4.237], [3.562, 4.979, 5.083], [0.1, 3.326, 5.692], [4.299, 8.265, 8.334], [3.613, 5.855, 2.558], [4.938, 0.781, 1.58], [9.2, 0.203, 4.947], [6.771, 2.59, 2.577], [7.981, 0.702, 10.174], [7.051, 9.587, 8.376], [4.222, 7.515, 4.419], [1.616, 9.042, 8.896], [10.513, 0.561, 9.907], [5.679, 9.624, 0.022], [0.024, 5.584, 2.329], [0.886, 3.059, 2.539], [0.197, 4.938, 8.562], [8.608, 6.09, 10.399], [3.236, 9.809, 6.306], [5.645, 8.477, 2.361], [5.762, 8.962, 6.012], [5.509, 3.579, 6.618], [1.32, 6.816, 9.891], [2.13, 4.655, 0.89], [10.258, 3.873, 0.366], [5.225, 5.736, 9.247], [1.002, 0.457, 6.062], [10.001, 5.947, 5.129], [1.486, 2.696, 9.437], [0.741, 9.026, 0.831], [1.748, 6.741, 4.408], [1.331, 6.611, 7.032], [4.554, 10.537, 4.278], [9.798, 7.417, 8.233], [4.683, 2.926, 8.97], [8.542, 4.408, 6.841], [6.5, 6.977, 0.374], [0.044, 8.455, 5.582], [9.369, 10.119, 7.719], [7.486, 2.089, 7.649]], "Si": [[3.576, 4.479, 1.64], [4.801, 10.253, 5.883], [0.667, 4.349, 1.564], [2.216, 2.107, 2.627], [0.522, 6.534, 8.473], [6.269, 2.132, 6.498], [7.118, 3.393, 3.93], [7.12, 5.946, 9.613], [8.185, 7.346, 0.73], [7.165, 8.252, 3.077], [1.123, 10.094, 2.118], [8.102, 3.536, 8.13], [8.889, 10.544, 3.442], [5.102, 4.781, 5.618], [1.872, 8.297, 10.328], [0.203, 3.617, 9.451], [7.108, 9.918, 9.924], [5.378, 4.12, 9.695], [5.579, 7.512, 5.308], [9.472, 4.342, 5.478], [0.678, 6.99, 5.594], [3.249, 6.247, 4.094]]}}, "run_times": ["melt and quench on the learned potential PET-MAD-S 1.6 (with VASP's single points, to correct its pressure), 6 runs (97 to 102 atoms): 5,448 to 7,006 s each on 4 vCPUs (AMD EPYC).", "r²SCAN+rVV10 relaxation in VASP, 6 runs (97 to 102 atoms): 291 to 420 s each on 16 vCPUs (AMD EPYC).", "r²SCAN response to a field in VASP, 4 runs (97 to 102 atoms): 725 to 1,833 s each on 16 vCPUs (AMD EPYC, Intel Xeon).", "r²SCAN+rVV10 force constants in VASP, 4 runs (97 to 102 atoms): 434 to 690 s each on 16 vCPUs (AMD EPYC).", "r²SCAN+rVV10 elastic constants in VASP, 6 runs (97 to 102 atoms): 535 to 1,086 s each on 16 vCPUs (AMD EPYC, Intel Xeon).", "HSE06 levels in VASP, 4 runs (97 to 102 atoms): 90 to 132 s each on 16 vCPUs (AMD EPYC).", "r²SCAN optical spectrum in VASP, 4 runs (97 to 102 atoms): 404 to 678 s each on 16 vCPUs (AMD EPYC)."]}